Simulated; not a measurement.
{"formula": "CeIr3B2", "space_group": "P6/mmm", "property": "Mössbauer parameters", "of": {"nucleus": "193Ir"}, "method": {"name": "r²SCAN", "program": "dft", "known_error": "These runs use the DFT code's usual PAW data, as the ground state did."}, "notes": ["The hyperfine field rests on the calculated magnetic order, leaves out its orbital and dipolar parts, which can be as large, and isn't given as a value. It has hardly been tested at this nucleus, and may be several times off.", "Spin–orbit coupling is left out, which can move the gradients at and beside Ce and Ir. In our tests it moved some heavy elements' by next to nothing, and Bi's in Bi₂Se₃ by over half.", "The gradients are those of the magnetic state, whose order, uneven filling of the orbitals or slight distortion can give a site a gradient or an asymmetry that the structure's symmetry forbids.", "Where the asymmetry is near 1, the signs and Vzz's axis say little.", "The remaining notes are on the crystal's structure and ground state.", "r²SCAN leaves the 4f electron of trivalent Ce at the Fermi level, which can make an insulator a metal. A partly filled 4f shell has several states in r²SCAN, and a calculation can end in one that is up to 0.1 eV per atom above the lowest.", "r²SCAN can give a metal moments that are too large, or that the real one lacks, and can choose the wrong order."], "caution": "The crystal's structure or ground state is in some doubt; see the notes after the results.", "values": {"sites": {"Ir": {"isomer_shift_mm_per_s": 0.05, "quadrupole_splitting_mm_per_s": 1.24, "Vzz_1e21_V_per_m2": 7.22, "asymmetry": 0.85, "Vzz_axis": "along c", "contact_hyperfine_field_T": null}}}, "structure": {"cell": {"a": 5.559, "c": 3.047}, "sites": [["Ce", "1a", 0, 0, 0], ["Ir", "3g", 0.5, 0, 0.5], ["B", "2c", "1/3", "2/3", 0]], "relaxed_in": "r²SCAN", "starting_structure": "a measured one from the Crystallography Open Database"}, "ground_state": {"method": "r²SCAN", "program": "dft", "energy_above_hull_meV_per_atom": 5, "magnetic_order": "ferromagnetic", "kind_of_order_is_decided_in_this_method": false}, "notes_on_the_results": {"notes": ["The parameters are for atoms at rest. Velocities are for the γ ray of 73 keV. The splitting has the sign of eQVzz, for the ground level's tabulated quadrupole moment Q of +751 mb (Stone, IAEA, INDC(NDS)-0833, 2021).", "At Ir the calculation gives a contact hyperfine field of −11.9 T, counted as positive along the crystal's net spin moment.", "By Löwdin's projections in the DFT code, Ir's d orbitals hold 7.82 electrons, and dxy + dx²−y² − (dxz + dyz)/2 − dz² is +0.05, with z along the axis of Vzz. These counts move charge from anions to cations, so they compare only between sites with like neighbours, and to about 0.03 electron. A positive imbalance makes Vzz more positive, but uneven p orbitals, which aren't counted, often outweigh it.", "The isomer shift is against Ir metal, from the density at the nucleus by a straight line that is fitted to the measured shifts of 7 sites. So few sites make the known error itself unsure, and five of them are complex ions, which we calculated in salts of our own choice.", "The remaining notes are on the crystal's structure and ground state.", "The magnetic order is undecided, since the lowest states are too close to rank with confidence."]}, "run_times": {"this_property": ["r²SCAN single point with electric field gradients (6 atoms, 6,075 k-points, spin-polarised): 5.1 min on 4 vCPUs (Intel Xeon).", "r²SCAN single point with electric field gradients on a coarser k-mesh as a check (6 atoms, 3,024 k-points, spin-polarised): 2.0 min on 4 vCPUs (Intel Xeon).", "r²SCAN single point (6 atoms, 1,600 k-points, spin-polarised): 79 s on 4 vCPUs (AMD EPYC).", "Together these used 34 vCPU-minutes."]}}